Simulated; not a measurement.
{"formula": "CaB6", "space_group": "Pm-3m", "property": "relaxed structure and ground state", "method": {"name": "BEEF-vdW", "program": "VASP 6.6.1", "in_general": "The crystal is relaxed with density functional theory in VASP, a plane-wave PAW code, using BEEF-vdW, a nonlocal van der Waals functional that was trained on molecules, solids and surfaces, with spin. DFT starts from a learned potential's guess (PET-MAD or PET-OMat) where that lies near the starting structure, and from the starting structure too where the guess goes far. A few collinear magnetic orders are tried wherever a moment survives, and the relaxation keeps the starting symmetry unless such an order lowers it. All this is at 0 K, for perfectly ordered crystals, without zero-point energy, spin–orbit coupling or a Hubbard U. VASP gives the energies, forces and stresses, and our own optimiser moves the atoms and the cell, with the stress corrected for the finite cutoff."}, "structure": {"cell": {"a": 4.152}, "sites": [["Ca", "1a", 0, 0, 0], ["B", "6f", 0.2015, 0.5, 0.5]], "relaxed_in": "BEEF-vdW", "starting_structure": "a measured one from the Crystallography Open Database", "before_relaxation": {"space_group": "Pm-3m", "cell": {"a": 4.15}, "sites": [["Ca", "1a", 0, 0, 0], ["B", "6f", 0.2, 0.5, 0.5]]}}, "values": {"volume_Å3_per_atom": 10.22, "density_g_per_cm3": 2.44, "formation_energy_eV_per_atom": -0.418, "band_gap_eV": 0.0, "magnetic_order": "none"}, "measured": ["Measured at an unlisted temperature: a = 4.150 Å (Zeitschrift für Physikalische Chemie, Abteilung B: Chemie der Elementarprozesse, Aufbau der Materie 19, 314, 1932; COD 1010302). Cells that old were often given in kX units, and so may be 0.2% too short. The relaxed volume is 0.1% larger. In the measured cell, the relaxed fractional coordinates put every atom within 0.01 Å of its measured place."], "notes_on_the_results": {"notes": ["Relaxed CaB₆: space group Pm-3m, 7 atoms in the primitive cell, 10.22 Å³ per atom, 2.44 g/cm³", "Neighbours: Ca has 24 B at 3.05 Å. B has 5 B (1 at 1.67 and 4 at 1.75 Å) and 4 Ca at 3.05 Å.", "Formation energy: −0.418 eV per atom, from fcc Ca (space group Fm-3m) and α-rhombohedral B (space group R-3m).", "Magnetism: no moments survive from a start with parallel spins.", "Band gap (BEEF-vdW): none, or under 0.05 eV, as the valence and conduction bands touch or nearly do. The density of states at the Fermi level, averaged over about 0.1 eV, is under 0.02 per eV per atom."]}, "run_times": {"this_calculation": ["VASP, BEEF-vdW single point (7 atoms, 54 k-points, spin-polarised, light settings): 11 s on 16 vCPUs (Intel Xeon).", "The learned potential PET-OMat, finite-difference Hessian to precondition DFT's relaxation, 3 runs (7 atoms): 9 to 13 s each on 4 vCPUs (Intel Xeon), summing to 34 s.", "VASP, BEEF-vdW relaxation, 3 runs (7 atoms, 3 steps): from 23 s (128 k-points) to 42 s (686 k-points) on 16 vCPUs, summing to 1.8 min.", "VASP, BEEF-vdW single point with band energies (7 atoms, 686 k-points, bands at 305 k-points): 58 s on 16 vCPUs (AMD EPYC).", "Together these used 49 vCPU-minutes."]}}